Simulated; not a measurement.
{"formula": "Fe2Ni3Pd2", "space_group": "C2/m", "property": "band gap", "method": {"name": "HSE06, without phonons or spin–orbit coupling", "program": "dft", "known_error": "In our tests HSE06 closed several narrow gaps, of up to 0.3 eV, and an optical one of 0.75 eV. A zero can also be false where the real crystal has a lower symmetry."}, "notes": ["The remaining notes are on the crystal's structure and ground state.", "r²SCAN puts the magnetic metals Cr, Fe and Co too low in energy beside many of their compounds, so one that has been made can seem unstable, most of all where that element is among its competing phases.", "r²SCAN can give a metal moments that are too large, or that the real one lacks, and can choose the wrong order."], "values": {"band_gap_eV": 0.0}, "structure": {"cell": {"a": 8.358, "b": 3.642, "c": 5.742, "beta": 97.62}, "sites": [["Fe", "4i", 0.1426, 0, 0.4143], ["Ni", "2a", 0, 0, 0], ["Ni", "4i", 0.2894, 0, 0.8506], ["Pd", "4i", 0.4246, 0, 0.2783]], "relaxed_in": "r²SCAN", "starting_structure": "a calculated one from the Alexandria database"}, "ground_state": {"method": "r²SCAN", "program": "dft", "energy_above_hull_meV_per_atom": 108, "band_gap_eV": 0.0, "magnetic_order": "ferromagnetic"}, "notes_on_the_results": {"notes": ["Neither spin has a gap at the Fermi level in HSE06."]}, "run_times": {"this_property": ["HSE06 single point with band energies (7 atoms, 240 k-points, bands at 10 k-points, spin-polarised): 90 s on 16 vCPUs (Intel Xeon).", "HSE06 single point (7 atoms, 240 k-points, spin-polarised): 42 s on 16 vCPUs (AMD EPYC).", "Together these used 35 vCPU-minutes."]}}